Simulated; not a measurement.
{"subject": "A step of wet etching: the Si–O bond of Si(NH₂)₂(OH)–OSiH₃, attacked in water by OH⁻, with 3 further water molecules", "context": "The cluster is a free molecule that stands for one site of silicon oxynitride, with no lattice to hold it. The etchant is met in TMAH, KOH and ammonia baths. Clusters and etchants are crossed systematically, so this needn't be a workable etch, and one step's rate isn't a film's etch rate.", "cluster_smiles": "N[Si:1](N)(O)[O:2][SiH3]", "etchant_smiles": "[OH-:3]", "numbered_atoms": "1 is the centre, 2 leaves it, and 3 or an atom like it attacks. Protons on N, O, S and halogens are free to move, so the names are of the starting forms.", "total_charge": -1, "method": {"search": "A learned potential (OrbMol-v2), with a correction for the solvent that we fitted to DFT, searched at random for the complexes, intermediates and saddles, with protons passing directly or by way of the other molecules. It kept only paths on which the named etchant breaks the named bond, though a water may bind the centre too, and which leave the cluster's other bonds whole. So an attack by another of the molecules, on another bond or on a capping group may be faster. Most of that search ran on a quicker network that we taught to copy the potential, which then refined the lowest. All structures are closed shells, so no path by way of radicals, or of the solid's own electrons and holes, was searched.", "structures_and_vibrations": "B3LYP-D4 in PySCF, in a C-PCM continuum of water with SMD's radii (but at least 2 Å for metals), then converged the lowest candidates, followed each saddle downhill to both its ends by relaxations in short steps, and gave the vibrations, by differences of its forces. Its basis is def2-SVP on H to F, and def2-TZVP on heavier atoms without the main groups' f functions, with diffuse functions on N, chalcogens and halogens. Every structure, vibration and energy here is from DFT or beyond. ", "energies": "Final energies are single points by PySCF, in the def2-TZVPD basis with density fitting, in SMD's continuum of water at 25 °C, with SMD18's radii for Br and I and at least 2 Å for each metal. Elements past Kr have def2's scalar-relativistic core potentials, and there is no other relativity, no spin–orbit coupling and no counterpoise correction. The second continuum is C-PCM, with 1.2 times the van der Waals radii (1.32 Å for H, and at least 2.4 Å for metals) and no surface tensions. The values in a vacuum are on the same structures. There most ions with two or more negative charges don't bind their last electrons, which only the basis holds in. CCSD(T) is a composite estimate of its basis limit in a vacuum, with ωB97M-V's solvation energy added: Hartree–Fock in quadruple zeta, MP2's correlation extrapolated from triple and quadruple zeta (both by PySCF), and Psi4's DLPNO-CCSD(T) less its local MP2 in triple zeta, with its normal cut-offs, but for a tight one on pairs and looser ones on triples. The bases are jun-cc-pV(n+d)Z for H, B to F and Al to Cl, cc-pwCVnZ for the d block, and aug-cc-pwCVnZ less its highest diffuse shell for the heavier p block, with core potentials from Cu on. The d block's outer cores and the heavier p block's d shells are correlated, and other cores are frozen. On 14 small reactions of ours, the local approximation was 0.014 eV (0.6% of their mean size) from canonical CCSD(T) on average, and at most 0.04 eV (3%), and bound every complex a little too weakly.", "charges_and_bond_orders": "Charges, Wiberg's bond orders (both in intrinsic atomic orbitals) and frontier levels are ωB97M-V's in SMD. Atoms are numbered by their lines in that point's own structure, and angles are in degrees.", "free_energies": "A free energy adds to each method's energy the zero-point and thermal terms of a rigid rotor and harmonic oscillator, with Grimme's free-rotor entropy for soft modes, at 1 mol/L. Each state is the lowest arrangement that was found for it, with no symmetry number or entropy of conformers, so values are for one bond. Changes of conformer and of hydrogen bonds, the moves of protons away from an intermediate's centre or within the reactants' and products' complexes, and a metal's uptake of water are all taken to be fast.", "barriers_and_rates": "The barrier is the largest rise in free energy along the path, from the separate reactants, their complex, or any intermediate that is reached before that rise's top. B3LYP-D4, with estimated thermal terms, judges which minima off the path are so reached. But where such a minimum seemed deep enough to raise the barrier, and its way in lay within about 30 kJ/mol of that top, ωB97M-V at 25 °C settles it for all methods. Every method's barrier is along the path that is lowest by ωB97M-V, which needn't be its own lowest. Rates are Eyring's, with no tunnelling or recrossing. The continuum is that of pure water at 25 °C at every temperature, which is a rough stand-in for a hot or concentrated bath, and its own entropy is counted in the energy. Bringing molecules together costs a gas's entropy here, so a barrier from the separate reactants probably grows too fast with temperature, by roughly 15 kJ/mol in 100 K, and these rates give no reliable activation energy."}, "known_errors": "These calculations missed their check against measurements, in every method. On 31 measured rates of molecules in water, ωB97M-V's barriers are 13 kJ/mol (17%) off on average, which is over a hundredfold in rate. It orders 49 of 53 clearly different pairs of molecules' rates rightly, but its differences are about as far off as the measured ones are large. Against 19 etch rates of Si, Ge and their compounds, each taken as one site's barrier, it's 27 kJ/mol (30%) off, and orders only 16 of 21 clear pairs rightly, so it doesn't predict selectivities. Its 22 activation energies are 30 kJ/mol (51%) too low on average. No molecule tested an oxidation, fluoride's attack on Si, or any bond of Si or Ge but Si–O, and nothing tested HfO₂, ZrO₂, a low-k film or any III–V compound but AlN. For Si–O bonds, ωB97M-V's barriers are 13 kJ/mol (19%) too high on average for four methylsiloxanes with H₃O⁺ and OH⁻, but 30 (30%) too low against six etch rates of silica. Water's own path also runs in such a bath, so a barrier above water's doesn't mean that this etchant slows the step. In our own tests, three new searches in place of the one, with an earlier and less thorough way of following them up, moved 102 barriers by 4 kJ/mol (6%) on average, 13 of them by over 10, and by at most 26. Converging and vibrating the structures again in a triple-zeta basis on every atom moved 21 smaller cases' barriers by 1.2 kJ/mol (1.4%) on average, and by at most 4. The forces leave out the grid's response. Adding it, on a finer grid, moved 34 structures' free energies by 0.3 kJ/mol on average (0.4% of a typical barrier), and by at most 3.", "separate_reactants": {"about": "The zero of every level is the cluster alone at 1 mol/L, and the etchant together with its waters at 1 mol/L, each in the continuum.", "cluster": {"centre": "Si2", "centre's_charge": 1.85, "centre's_neighbours": [{"atoms": "Si2–O5", "group": "O(Si), which leaves", "length_ang": 1.643, "bond_order": 0.69, "charge": -1.02, "hydrogen_bonds_accepted": 0}, {"atoms": "Si2–N1", "group": "NH₂", "length_ang": 1.702, "bond_order": 0.82, "charge": -1.06, "hydrogen_bonds_accepted": 0, "angle_from_the_leaving_atom": 107}, {"atoms": "Si2–N3", "group": "NH₂", "length_ang": 1.7, "bond_order": 0.83, "charge": -1.06, "hydrogen_bonds_accepted": 0, "angle_from_the_leaving_atom": 117}, {"atoms": "Si2–O4", "group": "OH", "length_ang": 1.658, "bond_order": 0.72, "charge": -0.92, "hydrogen_bonds_accepted": 0, "angle_from_the_leaving_atom": 101}], "highest_filled_eV": -9.888, "lowest_empty_eV": 0.752}, "etchant_with_its_waters": {"molecules": "OH⁻ + 3 H₂O", "highest_filled_eV": -9.85}}, "mechanism": "associative: the centre takes a new group, and the bond breaks afterwards", "lowest_path_found": [{"point": "the reactants' complex", "molecules": "Si₂H₇N₂O₂⁻ + 4 H₂O", "free_energy_at_25_C_kJ_per_mol": {"ωB97M-V": -7.1, "PBE0-D3(BJ)": -10.1, "r²SCAN-D4": -10.7, "LC-ωPBE-D3(BJ)": -4.8, "CCSD(T)": -8.3, "ωB97M-V in C-PCM": -4.1}, "energy_without_thermal_terms_by_ωB97M-V_kJ_per_mol": -73.7, "centre": "Si2", "centre's_charge": 1.79, "centre's_neighbours": [{"atoms": "Si2–O5", "group": "O(Si), which leaves", "length_ang": 1.67, "bond_order": 0.66, "charge": -1.02, "hydrogen_bonds_accepted": 0}, {"atoms": "Si2–N1", "group": "NH₂", "length_ang": 1.737, "bond_order": 0.74, "charge": -1.03, "hydrogen_bonds_accepted": 1, "angle_from_the_leaving_atom": 112}, {"atoms": "Si2–N3", "group": "NH₂", "length_ang": 1.721, "bond_order": 0.8, "charge": -1.06, "hydrogen_bonds_accepted": 0, "angle_from_the_leaving_atom": 103}, {"atoms": "Si2–O4", "group": "O", "length_ang": 1.603, "bond_order": 0.89, "charge": -1.03, "hydrogen_bonds_accepted": 3, "angle_from_the_leaving_atom": 109}]}, {"point": "saddle 1", "what": "Between the two ends of its descents, Si2–O7 forms and H19 moves from O7 to O8.", "unstable_mode_per_cm": "212i", "that_mode_mostly_changes": ["O8–H19", "O7–H19", "Si2–O7"], "free_energy_at_25_C_kJ_per_mol": {"ωB97M-V": 50.9, "PBE0-D3(BJ)": 51.4, "r²SCAN-D4": 43.9, "LC-ωPBE-D3(BJ)": 55.8, "CCSD(T)": 54.9, "ωB97M-V in C-PCM": 45.3}, "energy_without_thermal_terms_by_ωB97M-V_kJ_per_mol": -23.7, "centre": "Si2", "centre's_charge": 1.78, "centre's_neighbours": [{"atoms": "Si2–O5", "group": "O(Si), which leaves", "length_ang": 1.723, "bond_order": 0.58, "charge": -1.04, "hydrogen_bonds_accepted": 0}, {"atoms": "Si2–N1", "group": "NH₂", "length_ang": 1.753, "bond_order": 0.72, "charge": -1.01, "hydrogen_bonds_accepted": 1, "angle_from_the_leaving_atom": 95}, {"atoms": "Si2–N3", "group": "NH₂", "length_ang": 1.722, "bond_order": 0.81, "charge": -1.05, "hydrogen_bonds_accepted": 0, "angle_from_the_leaving_atom": 95}, {"atoms": "Si2–O4", "group": "OH", "length_ang": 1.673, "bond_order": 0.71, "charge": -0.94, "hydrogen_bonds_accepted": 0, "angle_from_the_leaving_atom": 95}, {"atoms": "Si2–O7", "group": "OH₂", "length_ang": 2.101, "bond_order": 0.3, "charge": -0.78, "hydrogen_bonds_accepted": 0, "angle_from_the_leaving_atom": 179}], "other_changing_bonds": [{"atoms": "O7–H19", "length_ang": 1.097, "bond_order": 0.55}, {"atoms": "O8–H19", "length_ang": 1.355, "bond_order": 0.31}]}, {"point": "intermediate 1", "what": "an adduct", "molecules": "Si₂H₉N₂O₃⁻ + 3 H₂O", "free_energy_at_25_C_kJ_per_mol": {"ωB97M-V": 15.3, "PBE0-D3(BJ)": 17.8, "r²SCAN-D4": 12.2, "LC-ωPBE-D3(BJ)": 21.1, "CCSD(T)": 15.6, "ωB97M-V in C-PCM": 15.6}, "energy_without_thermal_terms_by_ωB97M-V_kJ_per_mol": -72.0, "centre": "Si2", "centre's_charge": 1.78, "centre's_neighbours": [{"atoms": "Si2–O5", "group": "O(Si), which leaves", "length_ang": 1.811, "bond_order": 0.48, "charge": -1.02, "hydrogen_bonds_accepted": 1}, {"atoms": "Si2–N1", "group": "NH₂", "length_ang": 1.773, "bond_order": 0.7, "charge": -1.0, "hydrogen_bonds_accepted": 1, "angle_from_the_leaving_atom": 89}, {"atoms": "Si2–N3", "group": "NH₂", "length_ang": 1.767, "bond_order": 0.71, "charge": -1.0, "hydrogen_bonds_accepted": 1, "angle_from_the_leaving_atom": 89}, {"atoms": "Si2–O4", "group": "OH", "length_ang": 1.702, "bond_order": 0.67, "charge": -0.91, "hydrogen_bonds_accepted": 0, "angle_from_the_leaving_atom": 89}, {"atoms": "Si2–O7", "group": "OH", "length_ang": 1.786, "bond_order": 0.55, "charge": -0.98, "hydrogen_bonds_accepted": 0, "angle_from_the_leaving_atom": 178}], "imaginary_modes_counted_as_real_per_cm": ["11i"]}, {"point": "saddle 2", "what": "Between the two ends of its descents, Si2–O5 breaks.", "unstable_mode_per_cm": "165i", "that_mode_mostly_changes": ["Si2–O5"], "free_energy_at_25_C_kJ_per_mol": {"ωB97M-V": 33.3, "PBE0-D3(BJ)": 38.5, "r²SCAN-D4": 30.6, "LC-ωPBE-D3(BJ)": 41.0, "CCSD(T)": 37.4, "ωB97M-V in C-PCM": 35.3}, "energy_without_thermal_terms_by_ωB97M-V_kJ_per_mol": -46.4, "centre": "Si2", "centre's_charge": 1.8, "centre's_neighbours": [{"atoms": "Si2–O5", "group": "O(Si), which leaves", "length_ang": 2.341, "bond_order": 0.21, "charge": -1.03, "hydrogen_bonds_accepted": 2}, {"atoms": "Si2–N1", "group": "NH₂", "length_ang": 1.745, "bond_order": 0.73, "charge": -1.0, "hydrogen_bonds_accepted": 1, "angle_from_the_leaving_atom": 82}, {"atoms": "Si2–N3", "group": "NH₂", "length_ang": 1.721, "bond_order": 0.8, "charge": -1.04, "hydrogen_bonds_accepted": 0, "angle_from_the_leaving_atom": 82}, {"atoms": "Si2–O4", "group": "OH", "length_ang": 1.702, "bond_order": 0.65, "charge": -0.95, "hydrogen_bonds_accepted": 0, "angle_from_the_leaving_atom": 176}, {"atoms": "Si2–O7", "group": "OH", "length_ang": 1.665, "bond_order": 0.72, "charge": -0.93, "hydrogen_bonds_accepted": 0, "angle_from_the_leaving_atom": 83}]}, {"point": "the products' complex", "molecules": "SiH₆N₂O₂ + SiH₃O⁻ + 3 H₂O", "free_energy_at_25_C_kJ_per_mol": {"ωB97M-V": 9.8, "PBE0-D3(BJ)": 3.7, "r²SCAN-D4": -5.6, "LC-ωPBE-D3(BJ)": 14.4, "CCSD(T)": 11.6, "ωB97M-V in C-PCM": 14.1}, "energy_without_thermal_terms_by_ωB97M-V_kJ_per_mol": -74.3, "centre": "Si2", "centre's_charge": 1.82, "centre's_neighbours": [{"atoms": "Si2–O5", "group": "O(Si), which leaves", "length_ang": 3.559, "bond_order": 0, "charge": -1.05, "hydrogen_bonds_accepted": 3}, {"atoms": "Si2–N1", "group": "NH₂", "length_ang": 1.701, "bond_order": 0.82, "charge": -1.06, "hydrogen_bonds_accepted": 0}, {"atoms": "Si2–N3", "group": "NH₃", "length_ang": 1.88, "bond_order": 0.47, "charge": -0.8, "hydrogen_bonds_accepted": 0}, {"atoms": "Si2–O4", "group": "OH", "length_ang": 1.632, "bond_order": 0.77, "charge": -0.97, "hydrogen_bonds_accepted": 0}, {"atoms": "Si2–O7", "group": "O", "length_ang": 1.577, "bond_order": 1.02, "charge": -1.11, "hydrogen_bonds_accepted": 2}]}], "barrier": {"at_25_C_kJ_per_mol": {"ωB97M-V": 58.0, "PBE0-D3(BJ)": 61.4, "r²SCAN-D4": 54.6, "LC-ωPBE-D3(BJ)": 60.5, "CCSD(T)": 63.2, "ωB97M-V in C-PCM": 49.4}, "range_over_the_methods_kJ_per_mol": 13.8, "that_range_as_percent_of_ωB97M-V's_barrier": 24, "by_ωB97M-V_it_runs": "from the reactants' complex to saddle 1", "its_parts_by_ωB97M-V_kJ_per_mol": {"energy_in_a_vacuum": 48.1, "the_continuum": 1.8, "zero_point_energy": -1.7, "thermal_enthalpy": -7.2, "minus_T_times_entropy": 16.9}, "the_same_rise_by_the_structures'_B3LYP-D4_kJ_per_mol": 72.7}, "rates": [{"celsius": 25, "barrier_by_ωB97M-V_kJ_per_mol": 58.0, "log10_of_the_rate_per_second_with_1_mol_per_L_of_etchant": {"ωB97M-V": 2.6, "PBE0-D3(BJ)": 2.0, "r²SCAN-D4": 3.2, "LC-ωPBE-D3(BJ)": 2.2, "CCSD(T)": 1.7, "ωB97M-V in C-PCM": 4.1}, "log10_of_the_dilute_rate_constant_from_the_separate_reactants_by_ωB97M-V_L_per_mol_s": 3.9}, {"celsius": 80, "barrier_by_ωB97M-V_kJ_per_mol": 62.9, "log10_of_the_rate_per_second_with_1_mol_per_L_of_etchant": {"ωB97M-V": 3.6, "PBE0-D3(BJ)": 3.4, "r²SCAN-D4": 4.4, "LC-ωPBE-D3(BJ)": 2.8, "CCSD(T)": 3.0, "ωB97M-V in C-PCM": 4.4}}], "net_reaction": {"about": "That bond's reaction with the neutral reagent, between separate molecules in the continuum with no explicit water, each at 1 mol/L but for water, which is pure. Against eight measured equilibria, ωB97M-V's net reactions are 28 kJ/mol (109%) too favourable for the four in which HF replaces a borate's OH, and 6 (47%) off on average for the rest.", "smiles": "N[Si](N)(O)O[SiH3] + O >> N[Si](N)(O)O + O[SiH3]", "free_energy_at_25_C_kJ_per_mol": {"ωB97M-V": 6.2, "PBE0-D3(BJ)": 7.1, "r²SCAN-D4": 6.1, "LC-ωPBE-D3(BJ)": 8.2, "CCSD(T)": 8.4, "ωB97M-V in C-PCM": 6.8}, "energy_without_thermal_terms_by_ωB97M-V_kJ_per_mol": 20.0}, "other_saddles_or_held_points": {"about": "These are the structures' own B3LYP-D4 energies, with no thermal terms, above the reactants' complex. None is on the paths above.", "list": [{"between": ["an adduct", "an adduct"], "is_a_saddle": true, "energy_kJ_per_mol": 22.8, "changing_bonds_ang": ["O–H 1.27", "O–H 1.16"]}, {"between": ["intermediate 1", "an adduct"], "is_a_saddle": true, "energy_kJ_per_mol": 44.8, "changing_bonds_ang": ["N–H 1.36", "O–H 1.17"]}, {"between": ["the products' complex", "an adduct"], "is_a_saddle": true, "energy_kJ_per_mol": 50.0, "changing_bonds_ang": ["Si–O 2.43"]}]}, "starts_in_the_search": 8621, "series": ["Si–OSiH₃, with OH or NH₂ on the centre, in which what changes is the number of NH₂ groups on the centre", "Si(NH₂)₂(OH)–OSiH₃ with each etchant"], "structures_ang": {"the separate cluster": ["N 0.724 0.107 1.628", "Si -0.572 0.125 0.525", "N -0.948 1.754 0.217", "O -1.983 -0.631 0.955", "O -0.111 -0.798 -0.753", "Si 1.092 -1.103 -1.828", "H 1.263 -0.742 1.788", "H 0.705 0.691 2.461", "H -1.824 2.013 -0.232", "H -0.217 2.435 0.027", "H -2.483 -0.242 1.688", "H 0.589 -2.088 -2.815", "H 2.276 -1.665 -1.131", "H 1.488 0.143 -2.530"], "the reactants' complex": ["N 1.739 1.155 0.441", "Si 0.152 0.923 -0.225", "N -0.701 2.366 0.162", "O -0.417 -0.483 0.292", "O 0.167 0.929 -1.895", "Si 0.017 -0.131 -3.137", "O -2.819 -1.309 -0.446", "O 1.209 1.232 3.261", "O -0.716 -0.808 2.889", "O 1.077 -2.640 -0.075", "H 2.249 1.987 0.144", "H 2.369 0.353 0.401", "H -1.554 2.579 -0.352", "H -0.823 2.604 1.145", "H -2.799 -1.342 -1.413", "H -1.355 -0.701 -3.190", "H 0.985 -1.252 -3.004", "H 0.288 0.595 -4.401", "H -1.904 -0.985 -0.187", "H 0.539 0.513 3.277", "H 1.457 1.275 2.302", "H -0.365 -1.687 3.094", "H -0.607 -0.709 1.890", "H 1.302 -2.644 -1.017", "H 0.512 -1.819 0.045"], "saddle 1": ["N 1.245 -0.898 0.741", "Si -0.222 -0.081 1.244", "N -1.095 -0.554 2.651", "O -0.942 0.857 0.061", "O 0.594 1.231 2.007", "Si 0.909 2.766 1.569", "O -1.248 -1.674 0.338", "O -1.714 -0.847 -1.907", "O 2.170 0.139 -1.735", "O 0.174 -0.406 -3.638", "H 2.058 -0.685 1.318", "H 1.220 -1.900 0.565", "H -1.129 0.067 3.455", "H -1.882 -1.191 2.614", "H -1.310 0.380 -0.725", "H 1.811 3.363 2.590", "H -0.319 3.605 1.509", "H 1.592 2.859 0.251", "H -1.487 -1.429 -0.704", "H -0.600 -0.613 -3.014", "H -2.640 -0.925 -2.174", "H 1.808 -0.215 -0.880", "H -0.832 -2.548 0.366", "H 1.479 -0.062 -2.405", "H 0.359 -1.238 -4.098"], "intermediate 1": ["N 1.580 0.222 0.086", "Si 0.064 0.699 0.870", "N -1.379 0.976 -0.111", "O -0.017 0.809 2.566", "O -0.400 -1.047 0.993", "Si -0.675 -2.016 2.268", "O 0.523 2.423 0.798", "O -0.699 -2.226 -1.474", "O 1.789 0.558 -2.646", "O -0.974 0.296 -2.792", "H 1.853 -0.752 0.211", "H 2.376 0.818 0.310", "H -1.739 1.928 -0.112", "H -2.147 0.323 0.034", "H 0.200 1.696 2.884", "H -1.836 -1.588 3.096", "H 0.501 -2.149 3.173", "H -0.985 -3.378 1.749", "H 0.686 2.739 -0.101", "H -0.825 -1.443 -2.052", "H -0.581 -1.827 -0.578", "H 2.123 1.459 -2.771", "H 1.697 0.452 -1.646", "H -0.006 0.431 -2.906", "H -1.128 0.599 -1.850"], "saddle 2": ["N -1.708 0.525 0.366", "Si -0.503 1.066 -0.773", "N 0.603 2.332 -0.403", "O -1.614 1.908 -1.751", "O 0.899 -0.132 0.669", "Si 1.391 0.349 2.131", "O -0.020 -0.085 -1.875", "O -0.128 -2.658 0.677", "O 2.547 -1.133 -1.089", "O -2.675 -1.952 -0.404", "H -1.388 0.292 1.302", "H -2.516 1.144 0.436", "H 0.548 3.188 -0.950", "H -1.019 -2.551 0.286", "H -1.262 2.203 -2.601", "H 2.455 1.399 2.076", "H 0.276 0.920 2.949", "H 1.962 -0.784 2.922", "H 1.553 2.145 -0.101", "H 0.240 -1.736 0.678", "H 0.823 -0.542 -1.696", "H 2.535 -2.096 -0.985", "H 2.016 -0.781 -0.311", "H -2.365 -1.023 -0.181", "H -2.650 -1.997 -1.371"], "the products' complex": ["N 3.413 -0.725 -0.024", "Si 1.720 -0.560 -0.053", "N 1.081 -0.954 1.671", "O 1.403 1.039 -0.137", "O -1.103 1.590 -0.323", "Si -1.752 3.063 -0.313", "O 0.947 -1.553 -1.003", "O -0.911 -0.082 -2.453", "O -1.292 -2.706 -0.202", "O -1.725 -0.394 1.340", "H 3.847 -1.641 -0.102", "H 4.002 -0.076 0.494", "H 0.057 -0.749 1.726", "H 1.204 -1.942 1.920", "H 0.420 1.311 -0.200", "H -2.290 3.471 -1.650", "H -2.896 3.184 0.645", "H -0.772 4.126 0.077", "H 1.544 -0.403 2.403", "H -1.076 0.585 -1.737", "H -0.228 -0.662 -2.037", "H -0.432 -2.301 -0.535", "H -1.850 -2.796 -0.988", "H -1.562 0.369 0.713", "H -1.749 -1.195 0.770"]}, "run_times": ["search by a learned potential (OrbMol-v2) plus a model of solvation (25 atoms): 711 s on 32 vCPUs (AMD EPYC).", "convergence of saddles, with the descents to their ends, by B3LYP-D4 in C-PCM water, in PySCF, 6 runs (25 atoms): 480 to 812 s each on 8 vCPUs (AMD EPYC).", "relaxation of the lowest candidates by B3LYP-D4 in C-PCM water, in PySCF, 4 runs (25 atoms): 266 to 335 s each on 8 vCPUs (AMD EPYC).", "vibrations by B3LYP-D4 in C-PCM water, in PySCF, 6 runs (14 to 25 atoms): 98 to 730 s each on 16 vCPUs (AMD EPYC, Intel Xeon).", "search by a learned potential (OrbMol-v2) plus a model of solvation, 3 runs (11 to 14 atoms): 59 to 298 s each on 16 vCPUs (AMD EPYC, Intel Xeon).", "relaxation of the lowest candidates by B3LYP-D4 in C-PCM water, in PySCF, 5 runs (3 to 14 atoms): 17 to 174 s each on 4 vCPUs (AMD EPYC).", "vibrations by B3LYP-D4 in C-PCM water, in PySCF, 4 runs (3 to 11 atoms): 7 to 155 s each on 4 vCPUs (AMD EPYC).", "search by a learned potential (OrbMol-v2) plus a model of solvation, 2 runs (3 to 6 atoms): 10 to 18 s each on 4 vCPUs (AMD EPYC).", "def2-TZVPD single points in PySCF, in four functionals in SMD water, and in ωB97M-V also in C-PCM and a vacuum, 10 runs (3 to 25 atoms): 18 to 677 s each on 4 vCPUs (AMD EPYC)."]}